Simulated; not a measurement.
{"formula": "Ta2Co2Zn", "space_group": "P4/mbm", "property": "magnetic ordering temperature, exchange couplings and magnons", "method": {"name": "r²SCAN linear response, with a classical Monte Carlo", "program": "The DFT code and UppASD 6.0.2"}, "notes": ["The spins are turned slightly, with all the electrons free to relax, and the energy is mapped on E = −Σ J e·e over pairs of unit vectors, so a positive J favours parallel spins.", "The Curie–Weiss temperature is much rougher than an ordering temperature, and can have the wrong sign where couplings compete.", "A coupling's neighbours are the number of such pairs that an atom of its first site has, on average.", "The values leave out spin–orbit coupling.", "The remaining notes are on the crystal's structure and ground state.", "r²SCAN puts the magnetic metals Cr, Fe and Co too low in energy beside many of their compounds, so one that has been made can seem unstable, most of all where that element is among its competing phases.", "r²SCAN can give a metal moments that are too large, or that the real one lacks, and can choose the wrong order."], "caution": "Some of these results are doubtful; see the notes after them.", "structure": {"cell": {"a": 6.897, "c": 2.988}, "sites": [["Ta", "4g", 0.1695, 0.6695, 0], ["Co", "4h", 0.371, 0.871, 0.5], ["Zn", "2b", 0, 0, 0.5]], "relaxed_in": "r²SCAN", "starting_structure": "a calculated one from the Alexandria database"}, "values": {"neel_temperature_K": 223, "mean_field_temperature_K": 325, "curie_weiss_temperature_K": -163, "model_keeps_the_order": true, "magnon_bandwidth_meV": 587, "fastest_magnon_speed_km_per_s": 190, "slowest_magnon_speed_km_per_s": 64, "mean_spins_with_what_they_induce_μB": {"Co": 0.42}, "chief_couplings": [{"pair": "Co–Co", "distance_Å": 2.52, "neighbours": 1, "spins": "parallel", "J_meV": -17.8}, {"pair": "Co–Co", "distance_Å": 2.99, "neighbours": 2, "spins": "parallel", "J_meV": 13.5}, {"pair": "Co–Co", "distance_Å": 3.83, "neighbours": 4, "spins": "opposed", "J_meV": -8.8}, {"pair": "Co–Co", "distance_Å": 3.91, "neighbours": 2, "spins": "parallel", "J_meV": 0.6}, {"pair": "Co–Co", "distance_Å": 4.86, "neighbours": 8, "spins": "opposed", "J_meV": -3.2}, {"pair": "Co–Co", "distance_Å": 5.98, "neighbours": 2, "spins": "parallel", "J_meV": 6.2}, {"pair": "Co–Co", "distance_Å": 7.24, "neighbours": 1, "spins": "parallel", "J_meV": -3.3}]}, "ground_state": {"method": "r²SCAN", "program": "dft", "energy_above_hull_meV_per_atom": 107, "magnetic_order": "antiferromagnetic"}, "notes_on_the_results": {"notes": ["The state that began with all its spins parallel has moments of quite other sizes, and lies 27 meV per spin above this order in r²SCAN, which is far less than in the model. So its spins don't follow the model, and none of these values can be relied on.", "In this calculation it is a metal.", "All of one atom's couplings add up to: Co +84.0 meV. In such a sum each counts as positive where it favours this order. The model fades them out between 12 and 24 Å, and each sum is of the faded ones, though the chief couplings are given whole. In the model, parallel spins lie 63 meV per spin above this order, with the structure held.", "In the model this order is stable against every small turn, so no spiral, canting or other order lies lower.", "Moments this small change their size as they turn, which the model leaves out, so the temperatures may be wrong by a factor of two or more.", "The magnons are from linear spin-wave theory without anisotropy. The higher magnons would be broadened by the electrons' spin flips. The model holds these small moments at a fixed size, so its magnons may be far off.", "The response is on a k-mesh of 833 points, with a smearing of 0.1 eV.", "A metal's distant couplings converge slowly. In our test on 142 metals of up to 16 atoms, by the force theorem, a k-mesh 1.5 times as fine, with the couplings faded out by 36 Å, changed the mean-field temperature by a median 1%. It changed those stiffnesses and magnon speeds that we would give as values by a median 3%, and one in ten by over 14%, and it reversed the order's stability against small turns in 9 of the metals."]}, "run_times": {"this_property": ["r²SCAN single point (10 atoms, 108 k-points, spin-polarised, light settings): 27 s on 4 vCPUs (Intel Xeon).", "r²SCAN single point with exchange couplings (10 atoms, 833 k-points, spin-polarised): 7.5 min on 16 vCPUs (Intel Xeon).", "UppASD, classical Heisenberg Monte Carlo temperature scan with the model's ground state and spin waves (4 spins and 3,258 couplings per cell, supercells of some thousands of spins): 6.8 min on 4 vCPUs (AMD EPYC).", "Together these used 2.5 vCPU-hours."]}}